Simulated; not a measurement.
{"formula": "C4H10O6Zn", "space_group": "C2/c", "property": "relaxed structure and formation energy", "method": {"name": "r²SCAN+rVV10", "program": "dft", "known_error": "On molecular and organic crystals with hydrogen in our tests, none with a Hubbard U, it put 14 formation energies 0.1 eV per atom below their measured enthalpies, and made volumes 5% too small, on average. Its competing phases and elements may have used any of our builds. Put on one zero, their energies agreed within 0.13 meV per atom in nine of ten, but about one magnetic run in fifty ended in another state."}, "notes": ["The hull is built from a list of measured and predicted phases of these elements, in the same method. Most of those were relaxed by a learned potential and then loosely by DFT, which in a few left the potential's cell as it was.", "The formation energy leaves out zero-point energy, which matters with so much hydrogen.", "The cohesive energy is relative to free atoms, and not to free molecules.", "An organic compound can lie far above the hull and still keep, since its bonds change only over high barriers.", "The groups are judged by their atoms' distances, and leave out bonds to metals.", "A label such as H1 counts that element's sites, in the structure's order.", "The formation energy is relative to hcp Zn, H₂ molecules, graphite and O₂ molecules.", "Another structure of this formula may hold other molecules, as an isomer does, and then isn't a form of the same compound.", "In a crystal of molecules, the gap in r²SCAN+rVV10 was typically 35 to 45% narrower than by G₀W₀ in our tests."], "values": {"formation_energy_eV_per_atom": -0.85, "energy_above_hull_meV_per_atom": 71, "cohesive_energy_eV_per_atom": 4.32, "band_gap_eV": 5.52, "gap_is_direct": false, "least_direct_gap_eV": 5.53, "density_g_per_cm3": 1.9, "volume_Å3_per_atom": 9.14, "magnetic_order": "none", "covalent_groups_of_non_metals_per_formula_unit": {"H2O": 2, "C2H3O2": 2}, "dimensions_of_bonding": 0, "is_polar": false, "nearest_neighbours_Å": {"H–O": 0.99, "H–C": 1.09, "C–O": 1.27, "Zn–O": 2.0}, "neighbours": {"Zn": "6 O (2 at 2.00, 2 at 2.14 and 2 at 2.21 Å)", "H1 and H2": "1 O at 0.99 Å, facing 1 O at 1.62 to 1.67 Å (O–H···O 175°)", "H3, H4 and H5": "1 C at 1.09 Å", "C1": "2 O at 1.27 Å (118° apart) and 1 C at 1.49 Å", "C2": "3 H at 1.09 Å and 1 C at 1.49 Å", "O1 and O3": "1 C at 1.27 Å and 1 Zn at 2.14 to 2.21 Å (C–O–Zn 89 to 92°)", "O2": "2 H at 0.99 Å (106° apart) and 1 Zn at 2.00 Å"}, "lowest_mixture_of_other_formulas": [{"formula": "H2O", "space_group": "R-3", "share_of_atoms": 0.714, "formation_energy_eV_per_atom": -1.067, "structure_is_from": "the Materials Project"}, {"formula": "C", "share_of_atoms": 0.191}, {"formula": "ZnO", "space_group": "P6_3mc", "share_of_atoms": 0.095, "formation_energy_eV_per_atom": -1.665, "structure_is_from": "the Materials Project"}], "energy_above_that_mixture_meV_per_atom": 71}, "measured": ["Measured at 292 K: a = 14.394 Å, b = 5.330 Å, c = 10.962 Å and β = 99.88° (Ishioka et al., Acta Crystallographica C, 1997; COD 2006420). The relaxed volume is 7.3% smaller. In the measured cell, the relaxed fractional coordinates put every atom but H within 0.15 Å of its measured place, and every H within 0.58 Å. A measured place of H is often rough, above all where it was found with X-rays, which hardly see H and put it too near the atom that it is bonded to.", "Measured: volume 9.86 Å³/atom (292 K, diffraction).", "Measured: volume 9.60 Å³/atom (110 K, diffraction)."], "structure": {"cell": {"a": 13.796, "b": 5.242, "c": 10.86, "beta": 102.13}, "sites": [["Zn", "4e", 0, 0.1368, 0.25], ["H", "8f", 0.0794, 0.1445, 0.9415], ["H", "8f", 0.101, 0.2766, 0.8186], ["H", "8f", 0.1624, 0.2128, 0.6193], ["H", "8f", 0.1471, 0.4088, 0.4824], ["H", "8f", 0.2475, 0.4601, 0.6116], ["C", "8f", 0.1099, 0.4121, 0.1444], ["C", "8f", 0.1692, 0.4059, 0.5846], ["O", "8f", 0.0638, 0.2257, 0.0845], ["O", "8f", 0.0927, 0.1081, 0.8569], ["O", "8f", 0.1055, 0.4403, 0.2594]], "relaxed_in": "r²SCAN+rVV10", "before_relaxation": {"source": "a measured one from the Crystallography Open Database", "space_group": "C2/c", "cell": {"a": 14.394, "b": 5.33, "c": 10.962, "beta": 99.88}, "sites": [["Zn", "4e", 0, 0.1304, 0.25], ["H", "8f", 0.0762, 0.1383, 0.9387], ["H", "8f", 0.1291, 0.2048, 0.821], ["H", "8f", 0.1466, 0.2628, 0.586], ["H", "8f", 0.1739, 0.4816, 0.5058], ["H", "8f", 0.2358, 0.422, 0.6327], ["C", "8f", 0.1147, 0.394, 0.1503], ["C", "8f", 0.1733, 0.43, 0.588], ["O", "8f", 0.0695, 0.2158, 0.0933], ["O", "8f", 0.0828, 0.1128, 0.8547], ["O", "8f", 0.1043, 0.4319, 0.2606]]}}, "notes_on_the_results": {"notes": ["DFT reaches this structure both by itself and after a learned potential has taken the relaxation's first steps. No distortion of lower symmetry was looked for, except any that an order of spins or orbitals brings, so the crystal may be unstable against one.", "Its volume ends 7% smaller than in the measured structure from which it began. The calculation leaves out thermal and zero-point expansion.", "The strongest bonds, judged by their lengths, form separate ZnH₁₀C₄O₆ groups, and the shortest contact between those is H–O at 1.62 Å. Between atoms other than H it is O–O at 2.61 Å.", "Another structure of this formula, a measured one (COD 2016971) in space group C2/c too, lies 2 meV per atom below the crystal, which counts as a tie, and its volume is about 6% smaller.", "No moments survive from a start with parallel spins.", "The band gap is indirect, from the zone-boundary point k = (1, 0, 0) to Γ. The least direct gap lies at Γ. Here k is in the reciprocal axes of the conventional cell."]}, "run_times": {"relaxation_and_ground_state": ["The learned potential PET-MAD, first guess at the structure, which DFT may not use (42 atoms): 24 s on 4 vCPUs (AMD EPYC).", "r²SCAN+rVV10 single point, 2 runs (42 atoms, 30 k-points, spin-polarised): 10 to 11 s each on 16 vCPUs (Intel Xeon).", "r²SCAN+rVV10 relaxation, 5 runs (42 atoms): from 8 s (98 k-points, 2 steps) to 25 s (30 k-points, 18 steps) on 16 vCPUs, summing to 77 s.", "r²SCAN+rVV10 single point with band energies, 2 runs (42 atoms, 30 k-points): 9 s (bands at 22 k-points) and 13 s (bands at 79 k-points) on 16 vCPUs.", "Together these used 34 vCPU-minutes."]}}